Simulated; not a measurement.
{"molecule": "RuF2(CO)2", "what": "How dicarbonyldifluororuthenium ionises, takes up an electron and breaks into ions, in the gas", "formula": "C2F2O2Ru", "ligands": {"CO": "carbonyl"}, "about": "Each species is calculated as one molecule in vacuum, in its lowest form found. Molecules are chosen to fill series, and some have never been made.", "series": ["The ions of Ru(CO)2X2, in the gas", "The ions of RuFₙ(CO)2, in the gas", "The ions of RuF2(CO)ₙ, in the gas", "Ions by the loss of X from Ru(CO)2X2, in the gas", "Ions by the loss of F from RuF2(CO)ₙ, in the gas", "Ions by the loss of CO from Ru(CO)2X2, in the gas", "Ions by the loss of CO from RuFₙ(CO)2, in the gas", "Ions by the loss of CO from RuF2(CO)ₙ, in the gas"], "method": {"program": "PySCF 2.15.1, with density fitting. Our own code converges most of its orbitals, by direct minimisation, moves the atoms, and does some of its sums in a faster order.", "structures": "Relaxed in ωB97X-D3(BJ) and def2-TZVP (def2-SVP on C and H past 12 atoms), with core potentials beyond Kr, and with diffuse s and p functions for an anion. Differences of its forces gave the harmonic vibrations. Hirshfeld's charges and spins rest on spherical, spin-restricted Hartree–Fock atoms in their ground configurations, with fractional fillings.", "search": "A neutral's shapes, conformers and spins were searched with the learned potential OrbMol-v2, and then with DFT. Each ion was relaxed in its likely spins, first in def2-SVP, from the neutral's structure, from forms that the potential proposed and, with up to 8 atoms, from stretched and bent ones. It's the lowest form that any start reached, even if its bonds changed. Other isomers weren't searched for, and may lie lower.", "energies": "Differences of single points on those structures, with all electrons and scalar relativity (X2C), in x2c-TZVPPall with diffuse s, p and d functions (on H, x2c-TZVPall with a diffuse s). Each electronic state is the lowest found in ωB97X-D3(BJ), and the other methods start from it. Open shells are unrestricted, and so is a singlet where that was found to lower it. The main method is ωB97M-V, whose VV10 term is added after convergence, and B2GP-PLYP is a double hybrid. Each species has the spin that is lowest in ωB97M-V, unless all three other functionals put another lower. PBE0, and r²SCAN more so, tend to spread a hole or an extra electron too widely, which makes such ions too stable. An anion counts only if it holds its electron, in ωB97M-V and at its own structure, since the energy of one that doesn't depends on the basis.", "CCSD(T)": "On BHandHLYP's determinant of the same state, in x2c-QZVPPall with diffuse s to f functions (on H, x2c-TZVPPall with diffuse s and p). The empty orbitals are cut to the natural ones with fillings over about 10⁻⁴, and MP2 adds the rest. The valence is correlated, with the outer core of groups 1 to 12 and the filled d shell of groups 13 and 14. It isn't extrapolated to a complete basis.", "shared_terms": "Every method's value includes the same spin–orbit shift, from two-component X2C with Boettger's screening, in a split-valence basis, with 30% exact and 70% non-collinear Slater exchange, whose spin part is scaled where a transition metal's spin would otherwise change. In tests that scaling itself lowered a state by up to 0.14 eV (2% of an ionisation energy), and which states had it isn't recorded. The shift can also miss much of a degenerate level's lowering, which matters most in small radicals of heavy metals. Adiabatic values and thresholds are for 0 K, with the same unscaled zero-point energies. Vertical ones have none. An affinity is positive where the anion lies below the neutral.", "neutrals_whose_search_was_refined_in_PBE0-D3(BJ)_in_dft": ["CO"]}, "checks_against_measurements": ["On 24 measured vertical ionisation energies of transition metals' compounds (d⁰ and d¹⁰ halides and oxides, metallocenes and two carbonyls), ωB97M-V is off by a mean of 0.22 eV (2.3%), which passes the limit of 5% that was set beforehand, as do its trends. It had no case like this one, so this counts as unchecked.", "On 23 measured adiabatic ionisation energies of transition metals' compounds (small oxides, carbonyls, Cp compounds and three monofluorides), ωB97M-V is off by a mean of 0.22 eV (2.9%), which passes the limit of 5% that was set beforehand, as do its trends. It had no case like this one, so this counts as unchecked.", "On 36 measured adiabatic electron affinities of transition metals' compounds (mostly oxides and carbonyls, with only two halides), ωB97M-V is off by a mean of 0.20 eV (9.8%), which passes the limit of 12% that was set beforehand, as do its trends. It had no case like this one, so this counts as unchecked.", "On 14 measured vertical detachment energies (two thirds of them of metal halides' closed-shell anions), ωB97M-V is off by a mean of 0.13 eV (2.7%), but that is too few to judge. It gave no value for 1 more. Its mean signed error is -2.0%, and its largest is 0.22 eV. Its differences between related molecules are 17% off, and 5 of the 5 that are clearly not zero have the right sign. The other methods' mean errors are PBE0-D3(BJ) 11.1% on 14, r²SCAN-D4 15.0% on 14, B2GP-PLYP-D3(BJ) 5.4% on 14, CCSD(T) 1.2% on 14.", "On 16 measured thresholds of dissociative ionisation (of halomethanes, three hydrides and three carbonyls), ωB97M-V is off by a mean of 0.25 eV (2.1%), which passes the limit of 3% that was set beforehand, as do its trends. It had no case like this one, so this counts as unchecked.", "Vertical affinities and the other thresholds have no check of their own."], "check_of_the_search": "120 of these molecules, of up to 25 atoms, were drawn at random and calculated again from other starts, with twice the search. Of 63 main-group ones, 59 kept their ionisation energies and adiabatic affinity within 0.05 eV (about 0.5% of an ionisation energy), and in 1 a value changed by over 0.2 eV or only one search found the ion. Of 57 with a transition metal, 54 kept their ionisation energies and adiabatic affinity within 0.05 eV (about 0.5% of an ionisation energy), and in none a value changed by over 0.2 eV or only one search found the ion.", "check_in_a_second_code": "Psi4 1.11 repeated ωB97M-V's single points for 56 small molecules drawn at random, from its own first guess and with no search for the electronic state. Of 99 adiabatic ionisation energies and affinities, 88 agree within 0.02 eV (about 0.2% of an ionisation energy, or 1% of an affinity), and 9 differ by over 0.1 eV. In 8 of those Psi4's total energies are the higher, as they would be if it stopped in a higher state. The median difference is 0.3 meV. ", "doubts": ["Some of these results are doubtful; see the notes after them."], "ionisation": {"vertical_ionisation_energy": {"eV": {"ωB97M-V": 10.08, "PBE0-D3(BJ)": 10.04, "r²SCAN-D4": 9.88, "B2GP-PLYP-D3(BJ)": 10.2, "CCSD(T)": 10.19}, "agreement": "They agree on its sign, and span 0.32 eV (3% of ωB97M-V's).", "of_which_eV": {"spin–orbit": -0.03}}, "adiabatic_ionisation_energy": {"eV": {"ωB97M-V": 8.9, "PBE0-D3(BJ)": 9.15, "r²SCAN-D4": 9.36, "B2GP-PLYP-D3(BJ)": 9.26, "CCSD(T)": 9.1}, "agreement": "They agree on its sign, and span 0.46 eV (5% of ωB97M-V's).", "of_which_eV": {"zero-point": -0.02, "spin–orbit": -0.01}}, "the_ion's_relaxation_from_the_neutral's_structure_in_ωB97M-V_eV": -1.18, "the_orbital_that_is_emptied_in_ωB97M-V": {"percent_on": {"Ru 4d": 50, "F 2p": 31, "O 2p": 10, "C 2p": 6}, "rms_radius_Å": 1.7, "without_that_electron_it_is_a": "doublet"}}, "attachment": {"vertical_electron_affinity": {"eV": {"ωB97M-V": 1.75, "PBE0-D3(BJ)": 1.84, "r²SCAN-D4": 1.81, "B2GP-PLYP-D3(BJ)": 1.95, "CCSD(T)": 1.83}, "agreement": "They agree on its sign, and span 0.20 eV (11% of ωB97M-V's).", "of_which_eV": {"spin–orbit": 0.01}}, "adiabatic_electron_affinity": {"eV": {"ωB97M-V": 3.24, "PBE0-D3(BJ)": 3.29, "r²SCAN-D4": 3.29, "B2GP-PLYP-D3(BJ)": 3.5, "CCSD(T)": 3.39}, "agreement": "They agree on its sign, and span 0.26 eV (8% of ωB97M-V's).", "of_which_eV": {"zero-point": 0.02, "spin–orbit": 0.01}}, "anion's_vertical_detachment_energy": {"eV": {"ωB97M-V": 4.29, "PBE0-D3(BJ)": 4.32, "r²SCAN-D4": 4.25, "B2GP-PLYP-D3(BJ)": 4.69, "CCSD(T)": 4.51}, "agreement": "They agree on its sign, and span 0.44 eV (10% of ωB97M-V's).", "of_which_eV": {"spin–orbit": -0.01}}, "the_ion's_relaxation_from_the_neutral's_structure_in_ωB97M-V_eV": -1.48, "the_extra_electron's_orbital_in_the_relaxed_anion_in_ωB97M-V": {"percent_on": {"Ru 4d": 69, "F 2p": 17, "O 2p": 7, "C 2p": 6}, "rms_radius_Å": 1.5, "without_that_electron_it_is_a": "triplet"}}, "breaking": {"a_threshold_is": "The least energy that an electron has to bring, for two parts at rest in their lowest forms. An ion can appear later than that, since no barrier or rate of breaking is calculated, and attachment happens only at the molecule's resonances, which aren't calculated either. A negative threshold means that the step gives out energy. To break a bond into neutrals or an ion pair, an electron usually has to excite the molecule first, which can take several eV more than the energy given. Only the breaks that are listed were calculated, and another, such as one within a ligand or the loss of H2 or HX, may need less.", "breaks": [{"parts": [{"species": "RuF(CO)2", "name": "dicarbonylfluororuthenium", "spins": {"RuF(CO)2": "doublet", "RuF(CO)2⁺": "singlet", "RuF(CO)2⁻": "singlet"}, "in_ωB97M-V_eV": {"adiabatic ionisation energy": 8.96, "adiabatic electron affinity": 2.37}}, {"species": "F", "name": "fluorine atom", "spins": {"F": "doublet", "F⁺": "triplet", "F⁻": "singlet"}, "in_ωB97M-V_eV": {"adiabatic ionisation energy": 17.43, "adiabatic electron affinity": 3.34}}], "thresholds": [{"bond dissociation energy at 0 K": "RuF2(CO)2 → RuF(CO)2 + F", "eV": {"ωB97M-V": 3.31, "PBE0-D3(BJ)": 3.2, "r²SCAN-D4": 3.47, "B2GP-PLYP-D3(BJ)": 3.17, "CCSD(T)": 3.3}, "agreement": "They agree on its sign, and span 0.30 eV (9% of ωB97M-V's).", "of_which_eV": {"zero-point": -0.06, "spin–orbit": -0.01}}, {"dissociative ionisation": "e⁻ + RuF2(CO)2 → RuF(CO)2⁺ + F + 2 e⁻", "eV": {"ωB97M-V": 12.27, "PBE0-D3(BJ)": 12.41, "r²SCAN-D4": 12.75, "B2GP-PLYP-D3(BJ)": 12.55, "CCSD(T)": 12.52}, "agreement": "They agree on its sign, and span 0.48 eV (4% of ωB97M-V's).", "of_which_eV": {"zero-point": -0.05, "spin–orbit": -0.01}, "dissociation_energy_of_RuF2(CO)2⁺_into_these_in_ωB97M-V_eV": 3.37}, {"dissociative ionisation": "e⁻ + RuF2(CO)2 → RuF(CO)2 + F⁺ + 2 e⁻", "eV": {"ωB97M-V": 20.74, "PBE0-D3(BJ)": 20.63, "r²SCAN-D4": 20.99, "B2GP-PLYP-D3(BJ)": 20.54, "CCSD(T)": 20.63}, "agreement": "They agree on its sign, and span 0.45 eV (2% of ωB97M-V's).", "of_which_eV": {"zero-point": -0.06, "spin–orbit": 0.0}, "dissociation_energy_of_RuF2(CO)2⁺_into_these_in_ωB97M-V_eV": 11.84}, {"dissociative attachment": "e⁻ + RuF2(CO)2 → RuF(CO)2⁻ + F", "eV": {"ωB97M-V": 0.94, "PBE0-D3(BJ)": 0.74, "r²SCAN-D4": 0.93, "B2GP-PLYP-D3(BJ)": 0.18, "CCSD(T)": 0.53}, "agreement": "They agree on its sign, and span 0.76 eV (81% of ωB97M-V's).", "of_which_eV": {"zero-point": -0.07, "spin–orbit": 0.0}, "dissociation_energy_of_RuF2(CO)2⁻_into_these_in_ωB97M-V_eV": 4.19}, {"dissociative attachment": "e⁻ + RuF2(CO)2 → RuF(CO)2 + F⁻", "eV": {"ωB97M-V": -0.02, "PBE0-D3(BJ)": -0.02, "r²SCAN-D4": 0.18, "B2GP-PLYP-D3(BJ)": -0.18, "CCSD(T)": -0.04}, "agreement": "They disagree on its sign, and span 0.36 eV.", "of_which_eV": {"zero-point": -0.06, "spin–orbit": 0.0}, "dissociation_energy_of_RuF2(CO)2⁻_into_these_in_ωB97M-V_eV": 3.22}, {"ion pair": "e⁻ + RuF2(CO)2 → RuF(CO)2⁺ + F⁻ + e⁻", "eV": {"ωB97M-V": 8.94, "PBE0-D3(BJ)": 9.19, "r²SCAN-D4": 9.46, "B2GP-PLYP-D3(BJ)": 9.19, "CCSD(T)": 9.18}, "agreement": "They agree on its sign, and span 0.52 eV (6% of ωB97M-V's).", "of_which_eV": {"zero-point": -0.05, "spin–orbit": -0.01}}]}, {"parts": [{"species": "RuF2(CO)", "name": "carbonyldifluororuthenium", "spins": {"RuF2(CO)": "triplet", "RuF2(CO)⁺": "quartet", "RuF2(CO)⁻": "doublet"}, "in_ωB97M-V_eV": {"adiabatic ionisation energy": 9.31, "adiabatic electron affinity": 2.68}}, {"species": "CO", "name": "carbon monoxide", "spins": {"CO": "singlet", "CO⁺": "doublet"}, "in_ωB97M-V_eV": {"adiabatic ionisation energy": 14.21}, "notes": ["No form of CO⁻ was found that holds its electron and lies less than 1 eV above CO, in ωB97X-D3(BJ) and without zero-point energy."]}], "thresholds": [{"bond dissociation energy at 0 K": "RuF2(CO)2 → RuF2(CO) + CO", "eV": {"ωB97M-V": 1.08, "PBE0-D3(BJ)": 1.39, "r²SCAN-D4": 1.65, "B2GP-PLYP-D3(BJ)": 1.49, "CCSD(T)": 1.31}, "agreement": "They agree on its sign, and span 0.57 eV (53% of ωB97M-V's).", "of_which_eV": {"zero-point": -0.12, "spin–orbit": -0.01}}, {"dissociative ionisation": "e⁻ + RuF2(CO)2 → RuF2(CO)⁺ + CO + 2 e⁻", "eV": {"ωB97M-V": 10.39, "PBE0-D3(BJ)": 10.74, "r²SCAN-D4": 10.98, "B2GP-PLYP-D3(BJ)": 10.86, "CCSD(T)": 10.68}, "agreement": "They agree on its sign, and span 0.59 eV (6% of ωB97M-V's).", "of_which_eV": {"zero-point": -0.1, "spin–orbit": -0.01}, "dissociation_energy_of_RuF2(CO)2⁺_into_these_in_ωB97M-V_eV": 1.48}, {"dissociative ionisation": "e⁻ + RuF2(CO)2 → RuF2(CO) + CO⁺ + 2 e⁻", "eV": {"ωB97M-V": 15.3, "PBE0-D3(BJ)": 15.37, "r²SCAN-D4": 15.48, "B2GP-PLYP-D3(BJ)": 15.52, "CCSD(T)": 15.3}, "agreement": "They agree on its sign, and span 0.22 eV (1% of ωB97M-V's).", "of_which_eV": {"zero-point": -0.11, "spin–orbit": -0.01}, "dissociation_energy_of_RuF2(CO)2⁺_into_these_in_ωB97M-V_eV": 6.39}, {"dissociative attachment": "e⁻ + RuF2(CO)2 → RuF2(CO)⁻ + CO", "eV": {"ωB97M-V": -1.6, "PBE0-D3(BJ)": -1.27, "r²SCAN-D4": -1.09, "B2GP-PLYP-D3(BJ)": -1.52, "CCSD(T)": -1.61}, "agreement": "They agree on its sign, and span 0.52 eV (32% of ωB97M-V's).", "of_which_eV": {"zero-point": -0.13, "spin–orbit": 0.0}, "dissociation_energy_of_RuF2(CO)2⁻_into_these_in_ωB97M-V_eV": 1.64}, {"ion pair": "e⁻ + RuF2(CO)2 → RuF2(CO)⁻ + CO⁺ + e⁻", "eV": {"ωB97M-V": 12.61, "PBE0-D3(BJ)": 12.7, "r²SCAN-D4": 12.74, "B2GP-PLYP-D3(BJ)": 12.5, "CCSD(T)": 12.39}, "agreement": "They agree on its sign, and span 0.35 eV (3% of ωB97M-V's).", "of_which_eV": {"zero-point": -0.12, "spin–orbit": 0.0}}]}], "notes": ["In ωB97M-V the lowest dissociative ionisation here is e⁻ + RuF2(CO)2 → RuF2(CO)⁺ + CO + 2 e⁻, at 10.39 eV. It's the lowest in the other methods too.", "In ωB97M-V the lowest dissociative attachment here is e⁻ + RuF2(CO)2 → RuF2(CO)⁻ + CO, at -1.60 eV. It's the lowest in the other methods too."]}, "structures": [{"species": "RuF2(CO)2", "spin": "singlet", "spins_relaxed": ["singlet", "triplet", "quintet"], "electronic_energies_of_other_low_spins_over_this_one_eV": {"triplet": {"ωB97M-V": 0.13, "PBE0-D3(BJ)": 0.37, "r²SCAN-D4": 0.61, "B2GP-PLYP-D3(BJ)": 0.51}}, "starts_relaxed": {"by the learned potential": 42, "by DFT": 18}, "in_ωB97X-D3(BJ)": {"parts": [{"part": "Ru", "count": 1, "Hirshfeld_charge_e": 0.63}, {"part": "F", "count": 2, "distances_Å": {"Ru–F": 1.931}, "Hirshfeld_charge_e": -0.35}, {"part": "CO", "count": 2, "distances_Å": {"Ru–C": 1.806}, "Hirshfeld_charge_e": 0.04}], "angles_degrees": {"C–Ru–C": [86], "C–Ru–F": [101], "F–Ru–F": [150]}, "zero_point_energy_eV": 0.575, "harmonic_wavenumbers_cm⁻¹": "70 88 112 169 173 426 445 473 536 545 596 612 700 2129 2200", "atoms_Å": "Ru 0.000 0.000 0.000; F -0.813 0.855 1.529; F 0.025 -1.441 -1.286; C 0.306 1.419 -1.075; O 0.508 2.311 -1.751; C 1.748 0.100 0.443; O 2.850 0.170 0.716"}}, {"species": "RuF2(CO)2⁺", "spin": "quartet", "⟨S²⟩_in_ωB97M-V": 3.76, "spins_relaxed": ["doublet", "quartet"], "electronic_energies_of_other_low_spins_over_this_one_eV": {"doublet": {"ωB97M-V": 0.49, "PBE0-D3(BJ)": 0.43, "r²SCAN-D4": 0.28, "B2GP-PLYP-D3(BJ)": 0.48}}, "starts_relaxed": {"by the learned potential": 44, "by DFT": 18}, "in_ωB97X-D3(BJ)": {"parts": [{"part": "Ru", "count": 1, "Hirshfeld_charge_e": 0.84, "Hirshfeld_spin": 2.44}, {"part": "F", "count": 2, "distances_Å": {"Ru–F": 1.821}, "Hirshfeld_charge_e": -0.2, "Hirshfeld_spin": 0.26}, {"part": "CO", "count": 2, "distances_Å": {"Ru–C": 2.118}, "Hirshfeld_charge_e": 0.28, "Hirshfeld_spin": 0.02}], "angles_degrees": {"C–Ru–C": [180], "C–Ru–F": [90], "F–Ru–F": [180]}, "zero_point_energy_eV": 0.557, "harmonic_wavenumbers_cm⁻¹": "76 82 122 143 207 300 302 321 382 418 445 706 744 2357 2375", "atoms_Å": "Ru 0.000 0.000 0.000; F -0.451 1.101 1.378; F 0.451 -1.101 -1.378; C -1.214 1.142 -1.308; O -1.852 1.742 -1.993; C 1.215 -1.141 1.307; O 1.853 -1.740 1.992"}}, {"species": "RuF2(CO)2⁻", "spin": "doublet", "⟨S²⟩_in_ωB97M-V": 0.76, "spins_relaxed": ["doublet", "quartet"], "starts_relaxed": {"by the learned potential": 24, "by DFT": 9}, "in_ωB97X-D3(BJ)": {"parts": [{"part": "Ru", "count": 1, "Hirshfeld_charge_e": 0.34, "Hirshfeld_spin": 1.0}, {"part": "F", "count": 2, "distances_Å": {"Ru–F": 2.002}, "Hirshfeld_charge_e": -0.46, "Hirshfeld_spin": 0.01}, {"part": "CO", "count": 2, "distances_Å": {"Ru–C": 1.839}, "Hirshfeld_charge_e": -0.21, "Hirshfeld_spin": -0.01}], "angles_degrees": {"C–Ru–C": [89], "C–Ru–F": [92, 178], "F–Ru–F": [86]}, "zero_point_energy_eV": 0.558, "harmonic_wavenumbers_cm⁻¹": "56 91 120 122 227 467 476 501 518 549 552 555 703 1985 2084", "atoms_Å": "Ru 0.000 0.000 0.000; F -1.943 -0.191 -0.446; F -0.149 -1.815 0.831; C 0.088 1.665 -0.776; O 0.165 2.712 -1.258; C 1.783 0.129 0.432; O 2.904 0.228 0.694"}}], "notes_on_the_results": {"doubts": ["ωB97M-V is 0.41 eV from CCSD(T) for e⁻ + RuF2(CO)2 → RuF(CO)2⁻ + F, so the main value is unsure.", "The triplet of RuF2(CO)2 lies too close to its singlet to be sure of its spin.", "The triplet of RuF(CO)2⁺ lies too close to its singlet to be sure of its spin."]}, "run_times": ["search over shapes, conformers and spins, with the learned potential OrbMol-v2, 3 runs (5 to 7 atoms): 23 to 44 s each on 4 vCPUs (AMD EPYC, Intel Xeon).", "ωB97X-D3(BJ) relaxations of a neutral species, with its vibrations, and its single points in four functionals and with spin–orbit coupling, and its ions at that structure, its Hartree–Fock orbitals and its dipole in small fields, in PySCF (7 atoms): 1,688 s on 8 vCPUs (AMD EPYC).", "CCSD(T) in a quadruple-zeta basis, in PySCF, 6 runs (7 atoms): 614 to 3,365 s each on 32 vCPUs (AMD EPYC, Intel Xeon).", "search over the ions' shapes, conformers and spins, with the learned potential OrbMol-v2, 3 runs (5 to 7 atoms): 29 to 40 s each on 4 vCPUs (AMD EPYC).", "ωB97X-D3(BJ) relaxations of a cation, with its vibrations, and its single points in four functionals and with spin–orbit coupling, in PySCF (7 atoms): 1,456 s on 8 vCPUs (AMD EPYC).", "ωB97X-D3(BJ) relaxations of an anion, with its vibrations, and its single points in four functionals and with spin–orbit coupling, in PySCF (7 atoms): 1,329 s on 8 vCPUs (AMD EPYC).", "ωB97X-D3(BJ) relaxations of a neutral species, with its vibrations, and its single points in four functionals and with spin–orbit coupling, and its ions at that structure, its Hartree–Fock orbitals and its dipole in small fields, in PySCF, 4 runs (1 to 6 atoms): 14 to 1,751 s each on 4 vCPUs (AMD EPYC, Intel Xeon).", "CCSD(T) in a quadruple-zeta basis, in PySCF, 12 runs (5 to 6 atoms): 263 to 1,800 s each on 16 vCPUs (AMD EPYC, Intel Xeon).", "ωB97X-D3(BJ) relaxations of a cation, with its vibrations, and its single points in four functionals and with spin–orbit coupling, in PySCF, 4 runs (1 to 6 atoms): 10 to 1,140 s each on 4 vCPUs (AMD EPYC, Intel Xeon).", "ωB97X-D3(BJ) relaxations of an anion, with its vibrations, and its single points in four functionals and with spin–orbit coupling, in PySCF, 3 runs (1 to 6 atoms): 13 to 918 s each on 4 vCPUs (AMD EPYC, Intel Xeon).", "CCSD(T) in a quadruple-zeta basis, in PySCF, 5 runs (1 to 2 atoms): 7 to 11 s each on 4 vCPUs (AMD EPYC).", "ωB97X-D3(BJ) relaxations of an anion, in PySCF (2 atoms): 14 s on 4 vCPUs (AMD EPYC).", "a repeat of a neutral's Hartree–Fock orbitals, in PySCF (7 atoms): 9 s on 16 vCPUs (Intel Xeon)."]}